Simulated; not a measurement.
{"formula": "RbLaS2", "space_group": "R-3m", "property": "effective masses", "method": {"name": "r²SCAN+rVV10 without spin–orbit coupling or phonons, as the bare bands' conductivity masses, averaged over each edge's carriers at 300 K", "program": "The DFT code and BoltzTraP2 26.3.1", "known_error": "In our tests against HSE06 with spin–orbit coupling, r²SCAN's mean masses were 8% off for the electrons of 12 semiconductors and 13% off for the holes of nine, which were mostly too light."}, "notes": ["A carrier's mass is the harmonic mean over directions.", "The distance to the next band is the least at one k-point, among the states within 0.1 eV of the edge.", "Spin–orbit coupling splits a degenerate valence top, and can make the holes' density-of-states mass lighter.", "Coordinates of k are in the reciprocal axes of the conventional cell.", "The remaining notes are on the crystal's structure and ground state.", "The gap in r²SCAN+rVV10 is typically 20 to 30% too narrow, by our tests."], "values": {"electron_mass_mₑ": 0.67, "electron_masses_by_direction_mₑ": {"in the ab plane": 0.67, "along c": 0.68}, "electron_density_of_states_mass_mₑ": 1.6, "effective_density_of_conduction_states_at_300_K_per_cm3": 5e+19, "conduction_bottom_at": "zone-boundary point k = (0, 0.5, 1)", "distance_to_the_next_conduction_band_eV": 1.17, "hole_mass_mₑ": 1.7, "hole_masses_by_direction_mₑ": {"in the ab plane": 1.3, "along c": 4.3}, "hole_density_of_states_mass_mₑ": 3.3, "effective_density_of_valence_states_at_300_K_per_cm3": 1.5e+20, "valence_top_at": "Γ", "distance_to_the_next_valence_band_eV": 0.0}, "structure": {"cell": {"a": 4.296, "c": 22.793}, "sites": [["Rb", "3a", 0, 0, 0], ["La", "3b", 0, 0, 0.5], ["S", "6c", 0, 0, 0.2337]], "relaxed_in": "r²SCAN+rVV10", "starting_structure": "a measured one from the Crystallography Open Database"}, "ground_state": {"method": "r²SCAN+rVV10", "program": "dft", "energy_above_hull_meV_per_atom": 0, "magnetic_order": "none"}, "notes_on_the_results": {"notes": ["Two bands meet at the valence top."]}, "run_times": {"this_property": ["r²SCAN+rVV10 single point with band energies, 6 runs (4 atoms, 81 k-points): from 4 s (bands at 29 k-points) to 15 s (bands at 290 k-points) on 4 vCPUs, summing to 66 s.", "BoltzTraP2, band interpolation and Boltzmann transport (4 atoms, 4 bands, 590 irreducible k-points): 31 s on 4 vCPUs (Intel Xeon).", "Together these used 6.5 vCPU-minutes."]}}